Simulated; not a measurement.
{"material": "amorphous SiO₂/largely crystalline HfO₂ with an oxide layer of 50% Dy and 50% Y", "family": "dipole layers between amorphous silica and largely crystalline hafnia", "design": {"dopant": "Dy", "codopant": "Y", "share": 50}, "added_cations_1e14_per_cm2": {"Dy": 3.63, "Y": 3.63}, "method": "Learned potentials made this structure. NEP89 quenched the two films, and PET-MAD relaxed them, and then, with every mass set to 25 u, melted the middle of the stack at 5000 K, held it at 3200 K for 4.5 ps, cooled it to 1400 K in 9 ps and then to 100 K, and relaxed it. r²SCAN in our DFT code at 500 eV (PAW, Γ point, dipole correction) then relaxed it for up to 12 steps, towards 0.12 eV/Å. Atoms tagged 0 stayed where the potentials put them, and those tagged 2 moved as one body. The undoped stacks' and crystalline oxides' values were calculated beforehand in our DFT code, with the same PAW files. A threshold shift is the vacuum step of a blank, which is the same stack with a layer of HfO₂, less this stack's. The learned potential is poor for open 4f shells, so it melted Y in place of Dy, and only the DFT relaxation tells the two apart. There Dy is trivalent, with its 4f electrons held in the core, so their levels are left out of the gap.", "check_against_measurements": "This method missed its check: for six elements, differences between mean shifts were 0.32 V off, where 0.25 was allowed and predicting no change gives 0.44. That supports a large change's direction, and not its size. The other quantities are unchecked. Measured with Dy alone, in other stacks: about −0.25 V from a 1 nm cap, of which an unknown share reached the interface (Van Elshocht et al., Journal of Vacuum Science and Technology B 27, 209, 2009). Measured with Y alone, in other stacks: −0.14 V for 0.1 nm of its oxide, and −0.22 V for 0.7 nm (Zheng et al., IEEE Transactions on Electron Devices, 2022).", "limits": "There is no silicon channel, gate metal or fixed charge, and the layer was put at the interface by hand. The potentials have no explicit long-range electrostatics. PET-MAD's energies favour large dipoles more than r²SCAN's do, so it probably exaggerates differences between layers. The slab's free faces can set its gap. The melt's height is fixed by an assumed volume for each oxide, which the added thickness mostly repeats.", "note": "This is one small glass. Its step scatters from glass to glass by 0.6 to 1.2 V, depending on the layer, so only the mean of many is a prediction. A state's shares are as our DFT code divides it among the atoms, and another division would give other shares.", "caution": "Some of these results are doubtful; see the notes after them.", "zero_of_the_shifts": "The blank only adds HfO₂ to HfO₂, which should shift nothing, yet its vacuum step lies 0.26 ± 0.05 V from that of the stack with no layer, for an unknown cause. So the zero of these shifts is unsure by about that much, and those from the blank were mostly more negative than the measured ones.", "threshold_shift_of_all_cells_V": {"mean": -0.301, "standard_error": 0.07, "cells": 128, "mean_from_the_stack_with_no_layer": -0.036}, "r2SCAN": {"vacuum_step_hafnia_less_silica_eV": -1.268, "slab_gap_eV": 4.153, "highest_filled_state_shares": {"O": 0.95, "Si": 0.01, "Hf": 0.03, "Y": 0.0, "Dy": 0.02}, "lowest_empty_state_shares": {"O": 0.4, "Si": 0.0, "Hf": 0.59, "Y": 0.0, "Dy": 0.01}, "threshold_shift_V": -0.121, "largest_force_left_eV_per_angstrom": 0.117, "dopants": {"Dy": {"effective_coordination_number": 5.76, "oxygen_bond_angstrom": 2.31, "share_of_its_oxygens_on_Si": 0.26, "share_of_its_oxygens_on_Hf": 0.74}, "Y": {"effective_coordination_number": 5.12, "oxygen_bond_angstrom": 2.262, "share_of_its_oxygens_on_Si": 0.65, "share_of_its_oxygens_on_Hf": 0.35}}, "Si_O_Si_bridges": 41, "oxygens_on_one_Si": 14, "O_O_bonds": 0}, "structure_from_the_learned_potentials": {"cell_angstrom": [10.5, 10.5, 29.0], "elements": "O O O Si O O Si Si O O O O O O Si O O Si Si O O O Si O O Si Si Si Si O O O Si Si O O O O O O O O O Si O Si O O O O O O Si Si Si O Si O Si O Si O O Si O Si Si O O O O O O O Hf O O O Hf O O O Hf O O O O Hf Hf Hf O Hf Hf Hf O Hf Hf O Hf O Hf Hf O O O Hf Hf O O O O O Hf O O O Hf O O O Hf Hf O Hf O Hf Hf O O O O O O O O O Hf O O O O O O O O O Y Y O Y Dy Dy O O O O Dy Dy O O Y O O O", "tags": "00101011101100111000011000001111010101111000110011001100011111110000110021212221121112122211212111211121221221111212221222212111111222112222121211111111111111111111", "positions_angstrom": [[1.993, 1.491, 8.92], [4.124, 2.274, 7.523], [4.302, 9.886, 12.538], [9.264, 4.665, 5.998], [8.695, 6.107, 14.249], [5.684, 2.677, 5.491], [4.622, 9.895, 9.558], [0.916, 2.13, 12.212], [8.234, 1.0, 10.317], [8.797, 4.752, 7.553], [7.826, 8.398, 15.841], [0.467, 5.63, 9.612], [2.145, 7.383, 7.983], [10.11, 0.345, 8.675], [5.262, 4.2, 10.122], [10.273, 7.491, 12.498], [3.791, 3.594, 9.624], [0.971, 0.713, 7.912], [4.201, 2.12, 5.917], [4.209, 0.537, 5.555], [8.827, 8.846, 6.008], [2.205, 1.18, 11.865], [8.693, 10.33, 9.256], [0.707, 1.694, 6.629], [6.186, 9.282, 5.987], [2.077, 8.446, 6.75], [9.853, 7.606, 6.318], [4.667, 9.713, 6.376], [6.024, 2.7, 12.591], [6.018, 9.334, 10.261], [8.581, 8.952, 10.134], [6.436, 4.529, 9.012], [0.854, 7.152, 8.947], [10.008, 6.087, 13.267], [7.365, 2.613, 7.622], [6.082, 3.14, 11.048], [4.688, 10.034, 7.964], [0.307, 9.093, 16.396], [6.059, 1.656, 16.341], [0.86, 8.17, 10.215], [2.066, 8.706, 12.758], [10.065, 7.369, 7.944], [2.804, 2.816, 5.344], [7.881, 3.848, 8.54], [3.516, 8.818, 9.904], [8.425, 0.944, 11.942], [1.689, 9.894, 7.355], [1.978, 3.761, 7.621], [9.678, 5.051, 12.006], [4.868, 5.405, 11.134], [3.549, 8.567, 6.075], [7.71, 10.076, 8.011], [3.797, 0.782, 11.877], [10.226, 4.501, 10.552], [2.926, 2.761, 8.49], [8.186, 3.61, 5.325], [1.425, 3.113, 6.236], [4.341, 0.811, 10.333], [1.214, 7.76, 11.774], [7.828, 9.972, 12.352], [7.32, 8.912, 11.187], [9.981, 1.303, 12.296], [7.446, 1.924, 12.824], [10.078, 0.041, 16.478], [9.304, 6.249, 5.582], [7.235, 2.443, 6.0], [7.643, 9.903, 6.401], [7.726, 0.898, 5.709], [8.932, 3.773, 9.814], [0.791, 3.308, 11.031], [0.268, 4.088, 5.665], [0.856, 7.983, 5.766], [8.102, 4.768, 23.622], [6.548, 9.916, 17.816], [1.558, 3.015, 23.246], [9.177, 1.296, 20.09], [8.099, 1.268, 23.618], [0.086, 10.016, 21.861], [9.472, 8.265, 22.147], [3.839, 10.092, 18.009], [4.22, 7.887, 19.972], [0.084, 3.017, 21.859], [7.781, 6.452, 16.302], [9.228, 3.146, 17.961], [5.92, 6.167, 15.562], [2.809, 10.023, 21.663], [5.26, 9.402, 15.229], [1.558, 10.016, 23.248], [1.558, 6.514, 23.242], [6.809, 6.515, 23.25], [6.556, 4.379, 19.119], [2.858, 2.988, 19.507], [4.224, 8.268, 22.145], [2.602, 10.255, 19.564], [2.852, 8.268, 23.614], [8.094, 10.265, 19.503], [6.98, 10.163, 15.853], [9.32, 6.474, 17.684], [6.805, 3.015, 23.247], [6.755, 1.442, 19.35], [8.038, 3.095, 19.572], [10.414, 4.816, 18.308], [0.409, 1.267, 23.674], [4.014, 6.224, 18.015], [2.852, 4.765, 23.613], [9.472, 1.266, 22.147], [3.333, 9.261, 14.311], [5.661, 8.27, 23.675], [5.334, 3.015, 21.857], [9.382, 10.189, 17.951], [1.639, 1.42, 19.268], [9.194, 8.518, 19.875], [5.208, 1.118, 18.108], [2.811, 6.517, 21.659], [7.715, 4.346, 16.132], [5.337, 6.518, 21.86], [4.22, 1.265, 22.147], [0.411, 4.769, 23.672], [6.6, 7.025, 18.021], [8.06, 10.016, 21.664], [6.807, 10.016, 23.247], [9.47, 4.766, 22.147], [8.102, 8.266, 23.62], [5.666, 6.083, 19.446], [0.411, 8.263, 23.673], [2.632, 6.541, 19.487], [10.36, 8.196, 18.212], [5.958, 3.888, 13.694], [1.61, 4.582, 19.415], [3.873, 2.736, 17.713], [4.229, 6.623, 13.416], [8.059, 6.516, 21.664], [0.087, 6.515, 21.853], [5.66, 4.766, 23.672], [4.102, 1.288, 20.023], [4.048, 4.86, 20.088], [4.223, 4.766, 22.143], [5.658, 1.265, 23.673], [2.805, 3.012, 21.66], [2.851, 1.268, 23.623], [9.347, 4.64, 20.04], [8.056, 3.02, 21.663], [1.541, 8.526, 19.389], [5.338, 10.017, 21.854], [2.215, 6.469, 11.566], [0.933, 5.722, 14.019], [2.244, 2.366, 15.604], [4.294, 7.641, 11.447], [1.24, 2.863, 13.624], [6.357, 6.058, 13.391], [2.104, 5.967, 15.905], [5.532, 3.93, 15.985], [0.677, 4.161, 16.493], [3.387, 4.302, 15.148], [8.813, 0.604, 15.548], [4.573, 1.959, 12.749], [9.361, 2.959, 15.816], [4.817, 8.156, 17.084], [6.762, 7.583, 11.89], [3.047, 7.92, 15.811], [2.938, 4.936, 12.885], [2.818, 0.481, 14.901], [1.236, 6.561, 17.934], [0.478, 1.368, 16.424]]}, "structure_after_r2SCAN": {"cell_angstrom": [10.5, 10.5, 29.0], "elements": "O O O Si O O Si Si O O O O O O Si O O Si Si O O O Si O O Si Si Si Si O O O Si Si O O O O O O O O O Si O Si O O O O O O Si Si Si O Si O Si O Si O O Si O Si Si O O O O O O O Hf O O O Hf O O O Hf O O O O Hf Hf Hf O Hf Hf Hf O Hf Hf O Hf O Hf Hf O O O Hf Hf O O O O O Hf O O O Hf O O O Hf Hf O Hf O Hf Hf O O O O O O O O O Hf O O O O O O O O O Y Y O Y Dy Dy O O O O Dy Dy O O Y O O O", "tags": "00101011101100111000011000001111010101111000110011001100011111110000110021212221121112122211212111211121221221111212221222212111111222112222121211111111111111111111", "positions_angstrom": [[1.993, 1.491, 8.92], [4.124, 2.274, 7.523], [4.284, 9.804, 12.43], [9.264, 4.665, 5.998], [8.735, 6.048, 14.095], [5.684, 2.677, 5.491], [4.593, 9.911, 9.544], [0.857, 2.066, 12.179], [8.151, 0.979, 10.269], [8.797, 4.752, 7.553], [7.867, 8.174, 15.586], [0.481, 5.609, 9.581], [2.145, 7.383, 7.983], [10.11, 0.345, 8.675], [5.277, 4.166, 10.083], [10.281, 7.444, 12.393], [3.782, 3.603, 9.621], [0.971, 0.713, 7.912], [4.201, 2.12, 5.917], [4.209, 0.537, 5.555], [8.827, 8.846, 6.008], [2.229, 1.22, 11.9], [8.694, 10.323, 9.241], [0.707, 1.694, 6.629], [6.186, 9.282, 5.987], [2.077, 8.446, 6.75], [9.853, 7.606, 6.318], [4.667, 9.713, 6.376], [6.05, 2.653, 12.516], [5.99, 9.314, 10.222], [8.581, 8.95, 10.127], [6.45, 4.55, 8.999], [0.854, 7.152, 8.947], [10.045, 6.029, 13.136], [7.365, 2.613, 7.622], [6.074, 3.057, 10.962], [4.688, 10.034, 7.964], [0.443, 8.872, 16.057], [6.196, 1.451, 16.046], [0.833, 8.206, 10.17], [2.011, 8.712, 12.726], [10.065, 7.369, 7.944], [2.804, 2.816, 5.344], [7.881, 3.848, 8.54], [3.476, 8.843, 9.872], [8.402, 0.895, 11.877], [1.689, 9.894, 7.355], [1.978, 3.761, 7.621], [9.639, 5.01, 11.904], [4.901, 5.358, 11.114], [3.549, 8.567, 6.075], [7.71, 10.076, 8.011], [3.798, 0.74, 11.865], [10.242, 4.459, 10.492], [2.926, 2.761, 8.49], [8.186, 3.61, 5.325], [1.425, 3.113, 6.236], [4.317, 0.824, 10.312], [1.225, 7.768, 11.706], [7.744, 9.955, 12.329], [7.293, 8.893, 11.136], [9.982, 1.155, 12.125], [7.504, 1.934, 12.768], [10.184, -0.189, 16.142], [9.304, 6.249, 5.582], [7.235, 2.443, 6.0], [7.643, 9.903, 6.401], [7.726, 0.898, 5.709], [8.956, 3.707, 9.774], [0.806, 3.283, 11.027], [0.268, 4.088, 5.665], [0.856, 7.983, 5.766], [8.178, 4.45, 23.255], [6.648, 9.684, 17.471], [1.634, 2.697, 22.879], [9.263, 0.997, 19.712], [8.176, 0.951, 23.25], [0.163, 9.699, 21.494], [9.549, 7.948, 21.78], [3.987, 9.816, 17.675], [4.326, 7.581, 19.618], [0.161, 2.7, 21.492], [7.897, 6.222, 16.082], [9.289, 2.894, 17.578], [5.963, 6.027, 15.454], [2.886, 9.705, 21.296], [5.356, 9.167, 14.937], [1.635, 9.698, 22.881], [1.635, 6.197, 22.875], [6.886, 6.198, 22.883], [6.604, 4.025, 18.58], [2.935, 2.693, 19.164], [4.301, 7.95, 21.777], [2.727, 9.964, 19.188], [2.929, 7.95, 23.247], [8.176, 9.965, 19.132], [7.081, 9.958, 15.49], [9.461, 6.24, 17.378], [6.882, 2.698, 22.88], [6.831, 1.142, 19.058], [8.124, 2.778, 19.179], [10.495, 4.548, 17.987], [0.486, 0.949, 23.307], [4.17, 5.896, 17.682], [2.929, 4.448, 23.245], [9.549, 0.948, 21.78], [3.369, 9.11, 14.224], [5.738, 7.952, 23.307], [5.411, 2.697, 21.489], [9.453, 9.909, 17.584], [1.748, 1.112, 18.882], [9.314, 8.246, 19.52], [5.317, 0.855, 17.771], [2.887, 6.2, 21.291], [7.827, 4.156, 15.766], [5.413, 6.2, 21.493], [4.296, 0.948, 21.78], [0.488, 4.451, 23.305], [6.78, 6.794, 17.855], [8.137, 9.699, 21.296], [6.884, 9.698, 22.879], [9.547, 4.449, 21.78], [8.179, 7.948, 23.253], [5.784, 5.736, 19.119], [0.488, 7.946, 23.306], [2.763, 6.236, 19.137], [10.496, 7.962, 17.875], [5.968, 3.872, 13.557], [1.689, 4.279, 19.086], [3.958, 2.5, 17.375], [4.222, 6.633, 13.313], [8.135, 6.198, 21.297], [0.163, 6.198, 21.485], [5.737, 4.448, 23.304], [4.193, 1.009, 19.668], [4.143, 4.522, 19.736], [4.3, 4.448, 21.775], [5.735, 0.948, 23.306], [2.882, 2.694, 21.292], [2.928, 0.95, 23.255], [9.385, 4.335, 19.689], [8.133, 2.702, 21.295], [1.662, 8.254, 19.045], [5.415, 9.7, 21.487], [2.256, 6.509, 11.436], [0.984, 5.633, 13.826], [2.327, 2.232, 15.449], [4.34, 7.633, 11.325], [0.923, 2.694, 13.664], [6.362, 6.021, 13.29], [2.231, 5.794, 15.665], [5.612, 3.769, 15.863], [0.793, 3.937, 16.222], [3.459, 4.144, 14.864], [8.943, 0.362, 15.179], [4.645, 1.862, 12.734], [9.515, 2.732, 15.399], [5.031, 7.887, 16.804], [6.762, 7.54, 11.796], [3.143, 7.75, 15.696], [3.027, 4.933, 12.681], [2.963, 0.356, 14.806], [1.343, 6.28, 17.651], [0.551, 1.154, 16.175]]}, "notes_on_the_results": {"known_limit": "Where our DFT code holds a lanthanide's 4f shell in the core, it uses pslibrary's PAW files with an added f projector. That projector was set by agreement with VASP, so a repeat in VASP isn't wholly independent. "}, "run_times": ["melt and quench of 2 cells with the learned potential PET-MAD, 64 runs (164 atoms): 2,441 to 5,552 s each on 4 vCPUs (AMD EPYC, Intel Xeon).", "r²SCAN relaxation in our DFT code, 128 runs (164 atoms): 108 to 2,228 s each on 16 vCPUs (AMD EPYC, Intel Xeon).", "HSE06 single point in our DFT code, 4 runs (164 atoms): 458 to 1,429 s each on 16 vCPUs (AMD EPYC, Intel Xeon)."]}